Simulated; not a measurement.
{"formula": "Li2Sn5", "space_group": "P4/mbm", "property": "surface energy and work function", "of": {"face": "(1 0 0)", "terminations": ["Sn, with Sn at 0.71 Å and Li at 1.80 Å beneath it as cut", "Sn, with Li at 1.09 Å beneath it as cut"]}, "method": {"name": "r²SCAN on a slab", "program": "dft", "known_error": "In our r²SCAN tests, work functions were 0.2 eV too low on average and up to 0.7 (37 faces of 16 crystals), and five elements' mean surface energies within 21% of measurement; compounds' are untested."}, "notes": ["The surface stress is rough: in our test on one face of a metal, it went from 0.8 to 1.9 N/m with the mesh and the thickness.", "The cut breaks 18.8 Li–Sn (2.98 to 3.19 Å) and 12.5 Sn–Sn (3.11 to 3.14 Å) bonds per nm², for the two new faces together.", "The slab's two sides differ, so its energy and stress are their means, and any pair of numbers is in the order of the terminations.", "The slab is bare and stoichiometric. A learned potential (PET-OMat) chose its cut and starting positions, from which r²SCAN relaxed it, with its middle held. A reconstruction may have been missed, and no other thickness was tried.", "The values leave out spin–orbit coupling.", "The remaining notes are on the crystal's structure and ground state.", "r²SCAN puts grey tin, the reference for Sn, about 0.1 eV per atom too far below white tin, the metal (against the real difference in Mehl et al., arXiv:2010.07168). So a metal's formation energy can be about 0.1 eV too high for each Sn atom, as our fit to measured intermetallics also finds, with a wide scatter. That changes its energy above the hull only where elemental Sn is a competing phase."], "structure": {"cell": {"a": 10.269, "c": 3.115}, "sites": [["Li", "4g", 0.1749, 0.6749, 0], ["Sn", "2c", 0, 0.5, 0.5], ["Sn", "8j", 0.0687, 0.205, 0.5]], "relaxed_in": "r²SCAN", "starting_structure": "a measured one from the Crystallography Open Database", "slab": {"atoms": 28, "thickness_A": 20.5, "surface_cell": {"a": 3.12, "b": 10.27, "gamma": 90.0}}}, "values": {"mean_surface_energy_J_per_m2": 0.48, "work_function_eV": [4.25, 3.98], "mean_tensile_surface_stress_averaged_over_directions_N_per_m": 0.6, "outer_atoms_move_out_from_slab_middle_A": [{"Sn": 0.01}, {"Sn": -0.15}]}, "ground_state": {"method": "r²SCAN", "program": "dft", "energy_above_hull_meV_per_atom": 37, "magnetic_order": "none"}, "notes_on_the_results": {"notes": ["Another cut of this face gives 0.46 J/m²."]}, "run_times": {"this_property": ["The learned potential PET-OMat, first guess at the structure, which DFT may not use (14 atoms): 8 s on 4 vCPUs (AMD EPYC).", "The learned potential PET-OMat, screening and relaxations of candidate slabs, 3 runs (at most 112 atoms): from 69 s (1 face) to 6.4 min (9 faces) on 16 vCPUs (AMD EPYC), summing to 10 min.", "r²SCAN relaxation in a fixed cell, 5 runs (cell with vacuum): from 28 s (28 atoms, 36 k-points, 4 steps) to 4.3 min (42 atoms, 24 k-points, 4 steps) on 16 vCPUs (Intel Xeon), summing to 13 min.", "r²SCAN single point, 10 runs: from 19 s (28 atoms, 72 k-points, cell with vacuum) to 5.9 min (84 atoms, 36 k-points, cell with vacuum) on 16 vCPUs, summing to 18 min.", "Together these used 11 vCPU-hours.", "These runs were for 5 cuts of its faces together."]}}